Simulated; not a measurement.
{"formula": "AgRuCl6", "space_group": "R-3", "property": "magnetic ordering temperature, exchange couplings and magnons", "method": {"name": "r²SCAN fit to collinear orders' energies, with a classical Monte Carlo", "program": "The DFT code and UppASD 6.0.2", "known_error": "On insulators in our tests, it came within a quarter of the measured ordering temperature for 8 of 17, and was mostly too high."}, "notes": ["These values belong to the calculated collinear order, which may well not be the real one, and another order would have others.", "The couplings are from the energies of collinear orders, with the relaxed crystal held. 12 runs were made, in cells of up to 32 atoms. The k-meshes have 30 to 60 points.", "The Curie–Weiss temperature is much rougher than an ordering temperature, and can have the wrong sign where couplings compete.", "A coupling's neighbours are the number of such pairs that an atom of its first site has, on average.", "With the same couplings, quantum spins S would have mean-field and Curie–Weiss temperatures (S + 1)/S times as large as these classical ones.", "The remaining notes are on the crystal's structure and ground state.", "r²SCAN can choose the wrong magnetic order, or give one to a crystal that really has none."], "caution": "Some of these results are doubtful; see the notes after them.", "values": {"neel_temperature_K": null, "mean_field_temperature_K": null, "curie_weiss_temperature_K": -96, "model_keeps_the_order": null, "magnon_bandwidth_meV": null, "mean_spins_with_what_they_induce_μB": {"Ru": 3.0}, "chief_couplings": [{"pair": "Ru–Ru", "distance_Å": 6.15, "neighbours": 4, "spins": "opposed", "J_meV": -2.26}, {"pair": "Ru–Ru", "distance_Å": 6.17, "neighbours": 2, "spins": "parallel", "J_meV": -2.26}, {"pair": "Ru–Ru", "distance_Å": 6.69, "neighbours": 6, "spins": "33% opposed", "J_meV": -1.25}, {"pair": "Ru–Ru", "distance_Å": 9.09, "neighbours": 6, "spins": "opposed", "J_meV": -0.6}]}, "structure": {"cell": {"a": 6.156, "c": 17.001}, "sites": [["Ag", "3a", 0, 0, 0], ["Ru", "3b", 0, 0, 0.5], ["Cl", "18f", 0.0167, 0.316, 0.4219]], "relaxed_in": "r²SCAN", "starting_structure": "a calculated one, made by putting other elements into a structure from the Materials Project or the Crystallography Open Database and relaxing it with the learned potential PET-OMat"}, "ground_state": {"method": "r²SCAN", "program": "dft", "energy_above_hull_meV_per_atom": 0, "magnetic_order": "antiferromagnetic"}, "notes_on_the_results": {"notes": ["They are fitted to E = −Σ J e·e over pairs of unit vectors, so a positive J favours parallel spins. There are 3 couplings, out to 9.1 Å, which take in those of longer bonds. The fit misses the energies by 0.41 meV per spin, where those energies span 15 meV per spin. So large a misfit could hide weak couplings that matter, so the results are rough.", "All of one atom's couplings add up to: Ru +5.60 meV. In such a sum each counts as positive where it favours this order. In the model, parallel spins lie 15 meV per spin above this order, with the structure held.", "Cooled in UppASD, the model ends in a spiral or canted state, 0.60 meV per spin below this order. That gain is 17.5% of the cooled state's energy. In that state the Ru–Ru pairs at 6.17 Å that are parallel in this order have a mean cosine of −0.50, and the Ru–Ru pairs at 6.69 Å that are parallel in this order have a mean cosine of +0.02. The gain is under twice what the fit misses its own energies by, so it doesn't show which state is really lower.", "In a classical Monte Carlo (UppASD) the cooled state orders at 7.2 K, against 26 K in mean field. Since that state isn't the collinear order that was calculated, neither of its temperatures is given as a value. In one direction its order has next to no stiffness, since its layers or chains are hardly coupled or since couplings cancel, and a lone layer or chain of such spins never quite orders. So the Monte Carlo's figure is only an estimate: the temperature at which the order spreads across the finite sample that was simulated, or across one of its layers. Whether and where the real crystal orders would depend on its anisotropy and on quantum fluctuations, which are left out.", "The remaining notes are on the crystal's structure and ground state.", "The crystal's relaxation began in space group P-1 with 8 atoms in the primitive cell, and ended within 0.03 Å of the higher symmetry of space group R-3.", "Without a U, the gap in r²SCAN of a compound with moments on an open d shell can be several times too narrow.", "The ground state leaves out spin–orbit coupling, which is strong on Ru, and can change or remove the moments, and with them the order and any gap."]}, "run_times": {"this_property": ["r²SCAN single point, 12 runs (spin-polarised): from 12 s (16 atoms, 60 k-points) to 40 s (32 atoms, 36 k-points) on 16 vCPUs (Intel Xeon), summing to 4.8 min.", "UppASD, classical Heisenberg Monte Carlo temperature scan with the model's ground state (2 spins and 18 couplings per cell, supercells of some thousands of spins): 49 s on 16 vCPUs (Intel Xeon).", "Together these used 91 vCPU-minutes."]}}